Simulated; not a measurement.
{"formula": "SrTiN2", "space_group": "P4/nmm", "property": "large polarons", "method": {"name": "r²SCAN, by Fröhlich's model and Feynman's solution of it, from the band masses, the Born charges and the vibrations at Γ", "program": "dft", "known_error": "In our tests on six simple semiconductors and halides, the electrons' coupling lay within 20% of the value that follows from measurements in five (listed by Devreese, arXiv:cond-mat/0004497) and was half of it in CuCl (whose measured phonon we took from memory), and holes, edges of d or f bands and compounds of Pb, Bi or Po weren't tested."}, "notes": ["Masses are in electron masses, at the polar phonons' energy from each band edge, and α is the Fröhlich coupling. The model leaves out short-range forces, which can trap a carrier whatever its α.", "The remaining notes are on the crystal's structure and ground state.", "The gap in r²SCAN is typically 20 to 30% too narrow, by our tests."], "caution": "Some of these results are doubtful; see the notes after them.", "structure": {"origin_choice": 2, "cell": {"a": 3.879, "c": 7.706}, "sites": [["Sr", "2c", 0.25, 0.25, 0.3382], ["Ti", "2c", 0.25, 0.25, 0.9132], ["N", "2a", 0.75, 0.25, 0], ["N", "2c", 0.25, 0.25, 0.6765]], "relaxed_in": "r²SCAN", "starting_structure": "a calculated one from the Materials Project"}, "values": {"electron_frohlich_coupling": null, "electron_polaron_binding_meV": null, "electron_polaron_mass_m_e": null, "hole_frohlich_coupling": 1.26, "hole_polaron_binding_meV": 82, "hole_polaron_mass_m_e": 0.79, "mean_longitudinal_polar_phonon_meV": 65}, "ground_state": {"method": "r²SCAN", "program": "dft", "energy_above_hull_meV_per_atom": 0, "magnetic_order": "none"}, "notes_on_the_results": {"notes": ["ε∞ is 7.24 and ε₀ is 25.1, and 1/ε∞ − 1/ε₀, as a mean over directions, is 0.0980. The longitudinal polar modes that screen most lie between 22 and 102 meV. One mean stands for them only roughly.", "Electrons, at Γ: the conductivity mass is 0.35, and α uses ⟨√m⟩² = 0.45. Summed over the polar modes, α is 1.01, and with a mean phonon of 63 meV the length √(ħ/2mω) is 11.6 Å. The polaron is bound by 64.7 meV, and its mass is 0.46. With the band's anisotropy, the coupling is taken to add to the polaron's mass as α = 1.47 would in a round band. By direction and band, the masses run from about 0.21 to 5.2 or more, so one mass stands for them only roughly. None of these numbers for the electrons counts as a value, since in r²SCAN another valley, or a flat stretch of the band, lies within 0.05 eV of their edge, and the model leaves that out.", "Holes, at Γ: the conductivity mass is 0.59, and α uses ⟨√m⟩² = 0.71, over 2 bands. Summed over the polar modes, α is 1.26, and with a mean phonon of 64 meV the length √(ħ/2mω) is 9.2 Å. The polaron is bound by 81.6 meV, and its mass is 0.79. With the band's anisotropy, the coupling is taken to add to the polaron's mass as α = 1.56 would in a round band. By direction and band, the masses run from about 0.19 to 3.0 or more, so one mass stands for them only roughly. Another valley, 0.07 eV further from the gap, is left out.", "With so narrow a calculated gap, ε∞ and a light band's mass can be far off, and the polarons' values with them."]}, "run_times": {"this_property": ["r²SCAN DFPT Γ-point phonons, permittivity and Born charges with their ground state (8 atoms, 192 k-points, 600-point k-mesh for the field's response in a reduced basis): 54 s on 16 vCPUs (AMD EPYC).", "r²SCAN single point with band energies, 6 runs (8 atoms, 72 k-points): from 3 s (bands at 3 k-points) to 5 s (bands at 10 k-points) on 4 vCPUs, summing to 24 s.", "Together these used 16 vCPU-minutes."]}}